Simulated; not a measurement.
{"formula": "Tb2FeGa8", "space_group": "P4/mmm", "property": "surface energy and work function", "of": {"face": "(1 0 1)", "terminations": ["Ga, with Ga at 0.46 Å and Tb at 0.76 Å beneath it as cut", "Ga, with Tb at 0.30 Å beneath it as cut"]}, "method": {"name": "r²SCAN on a slab", "program": "our DFT code", "known_error": "In our r²SCAN tests on four faces of Fe and Ni, work functions were 0.25 to 1.0 eV too low, and Fe's mean surface energy matched measurement; other magnets' are untested."}, "notes": ["The slab was started in the crystal's magnetic order, and no other was tried at the face.", "The surface stress is rough: in our test on one face of a metal, it went from 0.8 to 1.9 N/m with the mesh and the thickness.", "The moments are sizes, for each element's outermost atoms, however deep those lie. Each is within a sphere whose radius is about 0.4 of its atom's shortest bond, so a change in that bond at the face changes the value by that alone.", "The cut breaks 21.9 Ga–Ga (2.60 to 3.02 Å), 19.9 Tb–Ga (2.98 to 3.01 Å) and 4.0 Fe–Ga (2.48 Å) bonds per nm², for the two new faces together.", "The slab's two sides differ, so its energy and stress are their means, and any pair of numbers is in the order of the terminations.", "The slab is bare and stoichiometric. A learned potential (PET-OMat) chose its cut and starting positions, from which r²SCAN relaxed it, with its middle held. A reconstruction may have been missed, and no other thickness was tried.", "The remaining notes are on the crystal's structure and ground state.", "Tb is calculated as trivalent, with its 4f electrons held in the core, so their moment and levels are left out. Its PAW file is pslibrary's, regenerated with an added f projector that was set by agreement with VASP.", "r²SCAN puts the magnetic metals Cr, Fe and Co too low in energy beside many of their compounds, so one that has been made can seem unstable, most of all where that element is among its competing phases.", "r²SCAN can give a metal moments that are too large, or that the real one lacks, and can choose the wrong order."], "values": {"mean_surface_energy_J_per_m2": 1.28, "work_function_eV": [4.09, 3.59], "mean_tensile_surface_stress_averaged_over_directions_N_per_m": 1.5, "outer_atoms_move_out_from_slab_middle_A": [{"Ga": -0.22}, {"Ga": 0.0}], "moment_within_spheres_of_topmost_atoms_μB": [{"Fe": 2.26}, {"Fe": 2.41}], "their_moment_within_spheres_in_the_crystal_μB": [{"Fe": 2.05}, {"Fe": 2.05}]}, "structure": {"cell": {"a": 4.221, "c": 11.127}, "sites": [["Tb", "2g", 0, 0, 0.3075], ["Fe", "1a", 0, 0, 0], ["Ga", "2e", 0, 0.5, 0.5], ["Ga", "2h", 0.5, 0.5, 0.3059], ["Ga", "4i", 0, 0.5, 0.1169]], "relaxed_in": "r²SCAN", "starting_structure": "a calculated one from the Materials Project", "slab": {"atoms": 66, "thickness_A": 11.8, "surface_cell": {"a": 8.44, "b": 11.9, "gamma": 90.0}}}, "ground_state": {"method": "r²SCAN", "program": "our DFT code", "energy_above_hull_meV_per_atom": 20, "magnetic_order_without_4f_moments": "antiferromagnetic"}, "notes_on_the_results": {"notes": ["Another cut of this face gives 1.21 J/m²."]}, "run_times": {"this_property": ["The learned potential PET-OMat, first guess at the structure, which DFT may not use (22 atoms): 10 s on 4 vCPUs (AMD EPYC).", "The learned potential PET-OMat, screening and relaxations of candidate slabs, 3 runs (at most 96 atoms): from 90 s (1 face) to 4.8 min (9 faces) on 16 vCPUs (AMD EPYC), summing to 8.2 min.", "Our DFT code, r²SCAN relaxation in a fixed cell, 4 runs (spin-polarised, cell with vacuum): from 33 s (22 atoms, 49 k-points, 5 steps) to 17 min (66 atoms, 20 k-points, 7 steps) on 16 vCPUs (AMD EPYC), summing to 36 min.", "Our DFT code, r²SCAN single point, 7 runs (spin-polarised): from 37 s (22 atoms, 100 k-points, cell with vacuum) to 13 min (66 atoms, 35 k-points, cell with vacuum) on 16 vCPUs (AMD EPYC), summing to 31 min.", "Together these used 20 vCPU-hours.", "These runs were for 4 cuts of its faces together."]}}